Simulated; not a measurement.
{"formula": "NiMnFeTe3", "space_group": "P2_1/m", "property": "relaxed structure and formation energy", "method": {"name": "r²SCAN+rVV10", "program": "dft", "known_error": "On layered crystals in our tests, it missed measured formation enthalpies by 0.08 eV per atom and volumes by 1.9% on average. Its competing phases and elements may have used any of our builds. Put on one zero, their energies agreed within 0.13 meV per atom in nine of ten, but about one magnetic run in fifty ended in another state."}, "notes": ["A learned potential took the relaxation's first steps, and DFT finished it. No distortion of lower symmetry was looked for, except any that an order of spins or orbitals brings, so the crystal may be unstable against one.", "The values with spin–orbit coupling rest on a further run, with no atom moved and the spins started along c. All the others leave it out.", "The hull is built from a list of measured and predicted phases of these elements, in the same method. Most of those were relaxed by a learned potential and then loosely by DFT, which in a few left the potential's cell as it was.", "In our tests the cohesive energies of 22 transition metals missed by 0.4 eV per atom on average, and a compound carries its elements' errors in proportion.", "The states at the Fermi level are averaged over about 0.1 eV.", "A label such as Te1 counts that element's sites, in the structure's order.", "Our list of phases has no other structure of this formula, so none was compared.", "r²SCAN+rVV10 can give a metal moments that are too large, or that the real one lacks, and can choose the wrong order."], "values": {"formation_energy_eV_per_atom": -0.274, "energy_above_hull_meV_per_atom": 39, "cohesive_energy_eV_per_atom": 3.74, "band_gap_eV": 0.0, "states_at_fermi_level_per_eV_per_atom": 0.45, "unenhanced_sommerfeld_coefficient_mJ_per_K2_per_mol_of_atoms": 1.05, "density_g_per_cm3": 6.57, "volume_Å3_per_atom": 23.25, "magnetic_order": "antiferromagnetic", "kind_of_order_is_decided_in_this_method": true, "net_moment_μB_per_formula_unit": 0.0, "formation_energy_with_spin_orbit_eV_per_atom": -0.269, "band_gap_with_spin_orbit_eV": 0.0, "states_at_fermi_level_with_spin_orbit_per_eV_per_atom": 0.45, "dimensions_of_bonding": 2, "is_polar": false, "nearest_neighbours_Å": {"Ni–Te": 2.5, "Fe–Te": 2.6, "Ni–Mn": 2.68}, "neighbours": {"Ni": "4 Te (2 at 2.50, 1 at 2.53 and 1 at 2.56 Å), 2 Ni at 2.59 Å and 3 Mn (2 at 2.68 and 1 at 2.69 Å) [NiTe₄ tetrahedron, angles 100 to 118°]", "Mn": "3 Ni (2 at 2.68 and 1 at 2.69 Å), 5 Te (1 at 2.72, 2 at 2.75 and 2 at 2.94 Å) and 2 Fe at 3.03 Å [1 more Te at 3.44 Å]", "Fe": "4 Te (1 at 2.60, 2 at 2.62 and 1 at 2.64 Å), 2 Fe at 2.63 Å and 2 Mn at 3.03 Å [FeTe₄ tetrahedron, angles 94 to 120°]", "Te1": "3 Fe (2 at 2.62 and 1 at 2.64 Å) and 1 Mn at 2.72 Å", "Te2": "3 Ni (2 at 2.50 and 1 at 2.56 Å) and 2 Mn at 2.94 Å", "Te3": "1 Ni at 2.53 Å, 1 Fe at 2.60 Å and 2 Mn at 2.75 Å"}, "shortest_distances_of_other_pairs_Å": {"Mn–Mn": 3.84}, "lowest_mixture_of_other_formulas": [{"formula": "NiTe2", "space_group": "P-3m1", "share_of_atoms": 0.471, "formation_energy_eV_per_atom": -0.245, "structure_is_from": "the Materials Project"}, {"formula": "MnTe", "space_group": "P4/nmm", "share_of_atoms": 0.333, "formation_energy_eV_per_atom": -0.568, "structure_is_from": "our own calculations"}, {"formula": "Fe15Ni", "space_group": "Pm-3m", "share_of_atoms": 0.157, "formation_energy_eV_per_atom": -0.03, "structure_is_by_analogy": true}, {"formula": "FeTe", "space_group": "Cmme", "share_of_atoms": 0.039, "formation_energy_eV_per_atom": -0.103, "structure_is_from": "the Materials Project"}], "energy_above_that_mixture_meV_per_atom": 39}, "structure": {"cell": {"a": 7.435, "b": 3.839, "c": 10.197, "beta": 106.57}, "sites": [["Ni", "2e", 0.0402, 0.25, 0.4279], ["Mn", "2e", 0.1976, 0.25, 0.6998], ["Fe", "2e", 0.5879, 0.25, 0.0814], ["Te", "2e", 0.5745, 0.25, 0.8199], ["Te", "2e", 0.7379, 0.25, 0.4999], ["Te", "2e", 0.9516, 0.25, 0.1691]], "relaxed_in": "r²SCAN+rVV10", "before_relaxation": {"source": "a calculated one from the Open Quantum Materials Database", "space_group": "P2_1/m", "cell": {"a": 7.519, "b": 3.656, "c": 10.039, "beta": 107.62}, "sites": [["Ni", "2e", 0.0401, 0.25, 0.4269], ["Mn", "2e", 0.2154, 0.25, 0.7065], ["Fe", "2e", 0.5908, 0.25, 0.0872], ["Te", "2e", 0.5918, 0.25, 0.8299], ["Te", "2e", 0.7226, 0.25, 0.4853], ["Te", "2e", 0.9501, 0.25, 0.1667]]}}, "notes_on_the_results": {"notes": ["Through its 4 Te, Ni shares edges with 2 Ni and 3 Mn, and corners with 2 Ni (Ni–Te–Ni 100°), 2 Mn and 1 Fe. Through its 5 Te, Mn shares edges with 3 Ni, 2 Mn and 2 Fe, and corners with 2 Ni and 1 Fe. Through its 4 Te, Fe shares edges with 2 Mn and 2 Fe, and corners with 1 Ni, 1 Mn and 2 Fe (Fe–Te–Fe 94°).", "The strongest bonds, judged by their lengths, form layers, and the shortest contact between those is Te–Te at 3.79 Å.", "The formation energy is relative to ferromagnetic fcc Ni, antiferromagnetic δ-Mn (lower in r²SCAN+rVV10 than its usual form), ferromagnetic bcc Fe and trigonal Te.", "The MnTe in the mixture lies 12 meV per atom below its usual form, which is in space group P6_3/mmc (COD 1537607)."]}, "run_times": {"relaxation_and_ground_state": ["The learned potential PET-OMat, first guess at the structure, which DFT may not use (12 atoms): 15 s on 4 vCPUs (AMD EPYC).", "r²SCAN+rVV10 single point (12 atoms, 48 k-points, spin-polarised): 49 s on 4 vCPUs (Intel Xeon).", "r²SCAN+rVV10 single point, 46 runs (spin-polarised, light settings): from 10 s (12 atoms, 120 k-points) to 1.7 min (24 atoms, 60 k-points) on 16 vCPUs, summing to 25 min.", "r²SCAN+rVV10 relaxation, 10 runs (spin-polarised): from 38 s (12 atoms, 330 k-points, 3 steps) to 2.4 min (24 atoms, 80 k-points, 8 steps) on 16 vCPUs, summing to 14 min.", "r²SCAN+rVV10 single point with band energies (24 atoms, 168 k-points, bands at 138 k-points, spin-polarised): 4.0 min on 16 vCPUs (Intel Xeon).", "r²SCAN+rVV10 single point with density of states (24 atoms, 42 k-points, 336-point k-mesh for the density of states, spin-polarised): 64 s on 16 vCPUs (AMD EPYC).", "r²SCAN+rVV10+SOC single point with density of states (24 atoms, 42 k-points, 336-point k-mesh for the density of states): 2.5 min on 16 vCPUs (AMD EPYC).", "Together these used 12 vCPU-hours."]}}